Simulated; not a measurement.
{"formula": "AgCuAl2S4", "space_group": "I-42m", "property": "band gap under pressure", "method": {"name": "r²SCAN, from cells of slightly less and more volume with the shape and atoms relaxed, at 0 K", "program": "dft", "known_error": "In our tests of r²SCAN on nine mostly stiff crystals without moments, the gap's dE/d ln V was on average 1.0 eV from the measured one and its dE/dP 7 meV per GPa, though a soft crystal's error per GPa can be many times that."}, "notes": ["The remaining notes are on the crystal's structure and ground state.", "r²SCAN puts Cu's and Ag's filled d levels too high, so such a compound's gap is typically 0.6 to 1.1 eV too narrow, and can close."], "structure": {"cell": {"a": 5.307, "c": 11.192}, "sites": [["Ag", "2a", 0, 0, 0], ["Cu", "2b", 0, 0, 0.5], ["Al", "4d", 0, 0.5, 0.25], ["S", "8i", 0.2329, 0.2329, 0.3651]], "relaxed_in": "r²SCAN", "starting_structure": "a calculated one from the Alexandria database"}, "values": {"gap_slope_with_pressure_meV_per_GPa": 58.2, "gap_slope_with_log_volume_eV": -4.7, "least_direct_gap_slope_with_log_volume_eV": -4.7, "hydrostatic_bulk_modulus_GPa": 80.7}, "ground_state": {"method": "r²SCAN", "program": "dft", "energy_above_hull_meV_per_atom": 39, "band_gap_eV": 1.82, "magnetic_order": "none"}, "notes_on_the_results": {"notes": ["With 2% less and more volume (steps of 0.02 in ln V), and the shape and atoms relaxed, the pressure changes by +1.69 and −1.54 GPa, which is a bulk modulus of 80.7 GPa. Each 1% of volume changes a by 0.30% and c by 0.39%.", "The r²SCAN gap changes by +95 meV when squeezed and by −93 meV when stretched, so dE/d ln V is −4.70 eV and dE/dP is 58.2 meV per GPa.", "The gap stays direct, so the least direct gap has nearly the same slope."]}, "run_times": {"this_property": ["r²SCAN relaxation in a fixed cell, 5 runs (8 atoms, 245 k-points): from 6 s (1 step) to 21 s (3 steps) on 4 vCPUs (AMD EPYC), summing to 77 s.", "r²SCAN single point with band energies, 3 runs (8 atoms, 75 k-points, bands at 40 k-points): 9 to 10 s each on 4 vCPUs (AMD EPYC), summing to 28 s.", "Together these used 7.0 vCPU-minutes."]}}